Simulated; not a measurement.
{"formula": "SrMgZn2Ge2", "space_group": "P-3m1", "property": "plasma frequency and Fermi velocity", "method": {"name": "r²SCAN", "program": "The DFT code and BoltzTraP2 26.3.1", "known_error": "In our tests on 28 metals, its plasma frequencies missed the measured ones by 13% in the median and were mostly too high, most of all in the magnets Fe and FeSn, at 1.7 and 2.6 times the measured."}, "notes": ["BoltzTraP2 interpolated the bands from 1419 irreducible k-points. The sums over the Fermi surface are at 300 K, without spin–orbit coupling. The plasma frequency is Drude's, unscreened. All electrons are taken to have one mean free path λ, which isn't calculated. Correlations that make electrons heavier are left out."], "values": {"plasma_frequency_eV": 1.79, "rms_fermi_velocity_1e5_m_per_s": 4.47, "resistivity_times_mean_free_path_1e-16_ohm_m2": 76.7, "lowest_plasma_frequency_eV": 1.07, "highest_plasma_frequency_eV": 2.06, "resistivity_times_mean_free_path_along_best_axis_1e-16_ohm_m2": 59.1, "resistivity_times_mean_free_path_along_worst_axis_1e-16_ohm_m2": 189}, "structure": {"cell": {"a": 4.271, "c": 7.896}, "sites": [["Sr", "1a", 0, 0, 0], ["Mg", "1b", 0, 0, 0.5], ["Zn", "2d", "1/3", "2/3", 0.3124], ["Ge", "2d", "1/3", "2/3", 0.7319]], "relaxed_in": "r²SCAN", "starting_structure": "a calculated one from the Alexandria database"}, "ground_state": {"method": "r²SCAN", "program": "dft", "energy_above_hull_meV_per_atom": 43, "magnetic_order": "none"}, "notes_on_the_results": {"notes": ["The plasma frequency is 2.06 eV in the ab plane and 1.07 along c, with a root mean square of 1.79. On their own k-mesh, these sums have 0.13 states per eV and atom at the Fermi level.", "The resistivity times λ is 59.1 × 10⁻¹⁶ Ω m² in the ab plane and 189 along c, with a harmonic mean of 76.7."]}, "run_times": {"this_property": ["r²SCAN single point with band energies, 2 runs (6 atoms, 405 k-points): 12 s (bands at 202 k-points) and 13 s (bands at 84 k-points) on 4 vCPUs (AMD EPYC).", "r²SCAN single point with band energies, 5 runs (6 atoms, 405 k-points): from 7 s (bands at 564 k-points) to 17 s (bands at 1,419 k-points) on 16 vCPUs (AMD EPYC), summing to 48 s.", "BoltzTraP2, band interpolation and Boltzmann transport, 4 runs (6 atoms, 6 bands): from 7 s (564 irreducible k-points) to 21 s (1,419 irreducible k-points) on 4 vCPUs (AMD EPYC), summing to 44 s.", "Together these used 17 vCPU-minutes."]}}